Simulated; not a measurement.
{"formula": "Sr3EuZr4O12", "space_group": "Pm", "property": "magnetic ordering temperature, exchange couplings and magnons", "method": {"name": "r²SCAN+U (U = 5.4 eV on Eu) linear response, with a classical Monte Carlo", "program": "The DFT code and UppASD 6.0.2", "known_error": "It gave 0.5 to 2.9 times the measured one, and came within a quarter for none."}, "notes": ["These values belong to the calculated collinear order, which may well not be the real one, and another order would have others.", "The spins are turned slightly, with all the electrons free to relax, and the energy is mapped on E = −Σ J e·e over pairs of unit vectors, so a positive J favours parallel spins.", "The model leaves out anisotropy, which can hold a collinear order against a small gain.", "The Curie–Weiss temperature is much rougher than an ordering temperature, and can have the wrong sign where couplings compete.", "A coupling's neighbours are the number of such pairs that an atom of its first site has, on average.", "With the same couplings, quantum spins S would have mean-field and Curie–Weiss temperatures (S + 1)/S times as large as these classical ones.", "The model leaves out the spins' dipolar energy, which matters where they order at a few kelvin.", "With a U the couplings and magnons may still be too strong. Classical spins order too low, which can hide that in the temperature.", "The remaining notes are on the crystal's structure and ground state.", "r²SCAN can make the volume of a compound of divalent Eu 5% too small.", "r²SCAN puts europium's filled 4f states too high, so the real gap may be much wider than r²SCAN's.", "r²SCAN can choose the wrong magnetic order, or give one to a crystal that really has none."], "caution": "Some of these results are doubtful; see the notes after them.", "structure": {"cell": {"a": 5.782, "b": 8.197, "c": 5.841, "beta": 90.01}, "sites": [["Sr", "1a", 0, 0, 0], ["Sr", "1a", 0.4857, 0, 0.4982], ["Sr", "1b", 0.5003, 0.5, 0.5637], ["Eu", "1b", 0.9828, 0.5, 0.0706], ["Zr", "2c", 0.4921, 0.2506, 0.0309], ["Zr", "2c", 0.9938, 0.2505, 0.5319], ["O", "1a", 0.5687, 0, 0.0486], ["O", "1a", 0.917, 0, 0.5516], ["O", "1b", 0.0702, 0.5, 0.5074], ["O", "1b", 0.4103, 0.5, 0.0118], ["O", "2c", 0.2075, 0.2094, 0.2451], ["O", "2c", 0.2814, 0.2103, 0.7432], ["O", "2c", 0.7084, 0.2914, 0.3152], ["O", "2c", 0.781, 0.2934, 0.8181]], "relaxed_in": "r²SCAN", "starting_structure": "a guess, made by putting other elements into another crystal's structure, and relaxing or resizing it with learned potentials"}, "values": {"curie_temperature_K": null, "mean_field_temperature_K": 1.7, "curie_weiss_temperature_K": 1.7, "model_keeps_the_order": false, "magnon_bandwidth_meV": null, "mean_spins_with_what_they_induce_μB": {"Eu": 7.0}, "chief_couplings": [{"pair": "Eu–Eu", "distance_Å": 5.78, "neighbours": 2, "J_meV": 0.12}, {"pair": "Eu–Eu", "distance_Å": 5.84, "neighbours": 2, "J_meV": 0.1}]}, "ground_state": {"method": "r²SCAN", "program": "dft", "energy_above_hull_meV_per_atom": 1, "magnetic_order": "ferromagnetic", "kind_of_order_is_decided_in_this_method": false}, "notes_on_the_results": {"notes": ["Europium's couplings are weak, so they can be sensitive to the PAW data, to the U, and to the orbitals on which that acts, which here are orthogonalised pseudo-atomic ones.", "In this calculation it is an insulator.", "All of one atom's couplings add up to: Eu +0.44 meV. The model fades them out between 7 and 14 Å, and each sum is of the faded ones, though the chief couplings are given whole.", "Cooled in UppASD, the model ends in another collinear order, under 0.01 meV per spin below this order. That gain is 1.0% of the cooled state's energy. In that state the Eu–Eu pairs at 8.20 Å that are parallel in this order have a mean cosine of −1.00, and the Eu–Eu pairs at 11.61 Å that are parallel in this order have a mean cosine of −1.00.", "In a classical Monte Carlo (UppASD) the cooled state orders at 0.86 K, against 1.7 K in mean field. Since that state isn't the collinear order that was calculated, only the mean-field figure, which is nearly the same for both, is given as a value. In one direction its order has next to no stiffness, since its layers or chains are hardly coupled or since couplings cancel, and a lone layer or chain of such spins never quite orders. So the Monte Carlo's figure is only an estimate: the temperature at which the order spreads across the finite sample that was simulated, or across one of its layers. Whether and where the real crystal orders would depend on its anisotropy and on quantum fluctuations, which are left out.", "The response is on a k-mesh of 64 points, with a smearing of 0.05 eV.", "The remaining notes are on the crystal's structure and ground state.", "The magnetic order is undecided, since the lowest states are too close to rank with confidence."]}, "run_times": {"this_property": ["r²SCAN+U single point (20 atoms, 60 k-points, spin-polarised, light settings): 22 s on 16 vCPUs (Intel Xeon).", "r²SCAN+U single point with exchange couplings (20 atoms, 64 k-points, spin-polarised): 4.8 min on 8 vCPUs (Intel Xeon).", "UppASD, classical Heisenberg Monte Carlo temperature scan with the model's ground state (1 spin and 19 couplings per cell, supercells of some thousands of spins): 3.5 min on 2 vCPUs (AMD EPYC).", "Together these used 51 vCPU-minutes."]}}